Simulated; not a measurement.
{"fragment": "SiH2Cl2", "formula": "SiH2Cl2", "face": "Rh(100)", "about": "Part of a network of reactions for the thermal atomic layer deposition of Rh on itself. The slab was cut from the crystal at rev-vdW-DF2's lattice (a = 3.811 Å), and is 7.6 Å thick, with its lowest 60% of atoms held. In rev-vdW-DF2 its surface energy is 14% above that of the lowest face that was tried, (111). In rev-vdW-DF2's tests of this slab with Cl, CO and an adatom, a finer k-mesh than the energies' moved an energy of adsorption by up to 0.01 eV (0.6%), a wider cell (where the site was the same) by 0.007 eV (0.4%), and more held layers by 0.02 eV (1.1%), where the percentages are of those energies' mean size.", "method": "Plane-wave PAW DFT. rev-vdW-DF2 made the structures and vibrations, from starts that learned potentials proposed, and r²SCAN+rVV10, optB88-vdW and RPBE are single points on those structures. optB88-vdW is close kin to rev-vdW-DF2, so their agreement shows little, and RPBE has no dispersion, so it binds large fragments too weakly. A star marks what is adsorbed. Each fragment is alone in its cell on a clean face, where a film that grows is crowded and rough. Energies are electronic, with no zero-point energy unless they say so. The slab is Rh80, with its lowest 48 atoms held, in a cell of 1.16 nm² by 27.5 Å, with a dipole correction. Its k-mesh is 2×2 shifted for structures and 3×3 for energies, which are extrapolated from a Gaussian smearing of 0.2 eV. Each energy had a search for lower electronic states. rev-vdW-DF2's also tested for a magnet, and the other methods have spin only where it found one. Free molecules and solids were relaxed in rev-vdW-DF2 too, in cells and meshes of their own, and each method has one cutoff for them and the slab. Atoms count as bonded within 1.22 times the sum of their covalent radii plus 0.1 Å, and hollows of different stacking aren't told apart. Wavenumbers are with the slab held still, so by the reduced mass the stretch of a bond to one of its atoms is too low, by up to about half where that atom is much the lighter.", "search": "The learned potential PET-MAD relaxed 112 starts, which were made by bringing the free molecule down onto the face, so a form that lies behind a barrier isn't among them. It then tried 64 changes to the lowest. Another learned potential relaxed 144 more starts. DFT relaxed 5 of the proposed structures.", "known_errors": ["Against 9 binding energies of H, O and small molecules on Ru, Rh and Ir, derived from measurements, the mean absolute error was 0.33 eV (29% of the mean size) in rev-vdW-DF2, 0.49 (43%) in r²SCAN+rVV10, 0.33 (29%) in optB88-vdW and 0.29 (25%) in RPBE. In rev-vdW-DF2, all of them were too strong. RPBE's error is mostly that of NH₃ and two alkanes, which it binds too weakly or not at all. In rev-vdW-DF2, 7 differences between them of over 0.2 eV (0.61 on average) were 25% off, and 100% had the right sign. So rev-vdW-DF2 missed our pass mark (0.2 eV and 25%, with differences under 50% off and 85% right in sign). Trends between faces are barely tested. No measured case had a halogen, a precursor or a large ligand, or was on Mo or a compound.", "A random 75 early fragments were searched again, about three times as hard and from another seed. In rev-vdW-DF2 that found a state over 0.1 eV lower (3% of a mean formation energy) in 6 of them, by at most 0.8 eV. The larger ones among them had had about 50 to 65 starts on PET-MAD, where later ones have 112."], "first_starts_that_became_something_else_on_PET-MAD": {"SiH* + 2 Cl* + H*": 45, "SiCl* + Cl* + 2 H*": 27, "SiCl2* + 2 H*": 27, "SiHCl* + Cl* + H*": 2}, "adsorption_energy_eV": {"reaction": "SiH2Cl2(g) → SiH2Cl2*", "rev-vdW-DF2": -0.65, "r²SCAN+rVV10": -0.87, "optB88-vdW": -0.7, "RPBE": 0.39, "range": "1.26 eV, 193% of their mean size (0.22 eV without RPBE)", "signs": "differ, but only by RPBE's"}, "formation_energy_eV": {"reaction": "2 HCl(g) + SiH4(g) → SiH2Cl2* + 2 H2(g)", "rev-vdW-DF2": -2.24, "r²SCAN+rVV10": -2.53, "optB88-vdW": -2.35, "RPBE": -1.04, "range": "1.49 eV, 73% of their mean size (0.29 eV without RPBE)", "signs": "agree"}, "desorption": {"about": "Whole, by detailed balance with an ideal gas, assuming that every collision sticks with no barrier, on 15 sites a nm². It may react sooner. The adsorbate's atoms vibrate harmonically on a rigid slab, with imaginary modes and those under 50 cm⁻¹ raised to that, which understates the entropy of what is loosely bound.", "°C": [200, 300, 400], "rev-vdW-DF2_zero_point_change_on_adsorbing_eV": -0.01, "free_energy_of_adsorption_at_10_Pa_eV": {"rev-vdW-DF2": [0.52, 0.75, 0.98], "r²SCAN+rVV10": [0.3, 0.54, 0.77], "optB88-vdW": [0.47, 0.7, 0.93]}, "log10_rate_constant_per_s": {"rev-vdW-DF2": [9.5, 10.5, 11.2], "r²SCAN+rVV10": [7.1, 8.6, 9.6], "optB88-vdW": [8.9, 10.0, 10.8], "range": [2.4, 1.9, 1.6]}, "unbound_at_this_structure_or_too_weakly_bound_for_a_rate_in": ["RPBE"]}, "in_rev-vdW-DF2": {"bonded": "Cl to 1 Rh (×2)", "bonds_to_the_slab_Å": {"Cl1–Rh(s)": [2.6], "Cl5–Rh(s)": [2.6]}, "own_bonds_Å": {"Cl1–Si2": 2.08, "Si2–H3": 1.49, "Si2–H4": 1.49, "Si2–Cl5": 2.08}, "bader_charge_e": 0.04, "bader_charges_e": {"Cl1": -0.7, "Si2": 2.68, "H3": -0.62, "H4": -0.62, "Cl5": -0.7}, "work_function_eV": {"clean": 5.37, "with_it": 4.56}, "d_band_centre_of_the_bonded_atoms_when_clean_eV": -1.69, "largest_move_of_a_slab_atom_Å": 0.07, "wavenumbers_cm-1": "14 31 39 69 89 102 172 464 501 523 628 771 832 2092 2193", "structure_Å": "Cl1 0.00 0.00 2.65; Si2 -1.11 1.68 3.17; H3 -1.22 1.68 4.65; H4 -2.39 1.68 2.40; Cl5 0.00 3.36 2.65; Rh(s) 0.02 0.31 0.07; Rh(s) 0.02 3.05 0.07"}, "doubts": ["Some of these results are doubtful; see the notes after them."], "notes_on_the_results": {"doubts": ["In DFT 4 of its 5 starts didn't stay whole, and the lowest of those became SiH* + 2 Cl* + H*, so this minimum may be a high and short-lived one, whose energy is no guide to how strongly the face binds it."]}, "run_times": ["a search for a fragment's poses with the learned potential PET-MAD (85 atoms): 844 s on 16 vCPUs (AMD EPYC).", "relaxations with a learned potential, and not DFT (85 atoms): 25 s on one shared H100.", "rev-vdW-DF2 relaxation of a slab, 6 runs (80 to 85 atoms): 67 to 857 s each on 16 vCPUs (AMD EPYC, Intel Xeon).", "rev-vdW-DF2 single point on a slab, with a search for lower electronic states, 3 runs (80 to 85 atoms): 27 to 743 s each on 16 vCPUs (AMD EPYC).", "r²SCAN+rVV10 single point on a slab, with a search for lower electronic states, 2 runs (80 to 85 atoms): 194 to 195 s each on 16 vCPUs (AMD EPYC).", "optB88-vdW single point on a slab, with a search for lower electronic states, 2 runs (80 to 85 atoms): 53 to 89 s each on 16 vCPUs (AMD EPYC, Intel Xeon).", "RPBE single point on a slab, with a search for lower electronic states, 2 runs (80 to 85 atoms): 59 to 115 s each on 16 vCPUs (AMD EPYC, Intel Xeon).", "rev-vdW-DF2 force constants of an adsorbate by finite differences in the DFT code (85 atoms): 781 s on 16 vCPUs (AMD EPYC)."]}